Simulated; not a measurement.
{"formula": "AgSeO4", "space_group": "C2/c", "property": "lattice thermal conductivity", "of": {"temperature_K": 300}, "method": {"name": "the phonons' Boltzmann equation with three-phonon, four-phonon and isotope scattering but none by spins, and wave-like tunnelling between branches, on forces from r²SCAN", "program": "The DFT code, phono3py 4.13 and FourPhonon 1.3, with our own scripts for the force constants", "known_error": "In our test of r²SCAN near 300 K on 44 crystals that are bonded in three dimensions, it lay typically 13% above single crystals' measured values and 50% above polycrystals', and one in ten was off by a factor of 2. None of those was a metal or a magnet, or held hydrogen."}, "notes": ["The crystal is taken as perfectly ordered, and any mixing of its elements on one kind of site, as in a solid solution, would usually lower the conductivity, and greatly if their masses differ widely.", "The conductivity is a mean over directions, for the perfect lattice as it is at 0 K, whether or not that survives to this temperature.", "The force constants were fitted to the forces in 118 randomly displaced supercells, with Born charges found by perturbation theory with PBEsol+U, on the crystal as relaxed in that, with a U of 5 eV on Ag.", "The forces are those of the ferromagnetic state that was calculated, at 0 K. Heat that the spins carry is left out, and so is their scattering of phonons. That scattering would lower the lattice's part, above all where the spins are disordered. In our test at 300 K, MnF₂, MnO and MnTe, and NiO and Fe₂O₃ with a U, came out at 0.7 to 1.4 times their measured conductivities, but Cr₂O₃ at 3.4 times.", "The strongest bonds set the cubic forces' share, which says little of a loosely held atom.", "The carriers' medians are weighted by the heat that each mode carries, and that of the free path needn't be the product of the other two. These medians follow whichever modes still carry the heat, so more scattering can raise them.", "The carriers' speed along a direction is only its part that way, and the figures that name no direction are of the mean.", "Branches are counted from the lowest at each wavevector.", "The phonons' mesh has 630 wavevectors, and a listed mode's share of the heat is that of all its equivalent wavevectors together. The modes nearest Γ also stand for the longer waves that the mesh misses, so their shares, and those of the lowest frequencies, depend on the mesh. The four-phonon rates are sampled at random, so the lifetime and share of a mode that is scattered mostly that way can be far off.", "Tunnelling between branches is in the conductivity, and is left out of the shares of the heat and of the medians.", "An element's sites are numbered in the order in which the structure lists them.", "The heat capacity and the diffusivity too are the vibrations' alone.", "Wavevectors q are in the reciprocal axes of the conventional cell.", "The remaining notes are on the crystal's structure and ground state.", "r²SCAN can choose the wrong magnetic order, or give one to a crystal that really has none."], "caution": "The crystal's structure or ground state is in some doubt; see the notes after the results.", "structure": {"cell": {"a": 8.368, "b": 5.424, "c": 8.228, "beta": 95.35}, "sites": [["Ag", "4c", 0.25, 0.25, 0], ["Se", "4e", 0, 0.0831, 0.25], ["O", "8f", 0.0139, 0.2545, 0.0853], ["O", "8f", 0.1657, 0.0849, 0.7722]], "relaxed_in": "r²SCAN", "starting_structure": "a calculated one, made by putting other elements into a structure from the Materials Project or the Crystallography Open Database and relaxing it with the learned potential PET-OMat"}, "values": {"conductivity_W_per_m_K": 2.8, "conductivity_by_axis_W_per_m_K": {"a": 3.8, "b": 1.1, "c": 3.7}, "principal_conductivities_W_per_m_K": [1.1, 3.0, 4.4], "isotopically_pure_conductivity_W_per_m_K": 2.9, "conductivity_in_100_nm_grains_W_per_m_K": 2.2, "conductivity_by_axis_within_one_100_nm_grain_W_per_m_K": {"a": 2.9, "b": 0.91, "c": 2.9}, "frequency_below_which_heat_is_carried_in_100_nm_grains_cm-1": {"50%": 47, "90%": 181}, "percent_of_heat_by_the_lowest_three_branches_in_100_nm_grains": 58, "lattice_thermal_diffusivity_mm2_per_s": 1.4, "isochoric_heat_capacity_MJ_per_m3_K": 2.01, "heat_carriers": {"median_free_path_nm": 19, "median_speed_km_per_s": 2.0, "median_lifetime_ps": 9.2, "percent_of_heat_capacity_that_carries_half_the_heat": 1.5}, "heat_carriers_along_the_best_direction": {"median_speed_km_per_s": 1.9, "median_lifetime_ps": 9.3, "percent_of_heat_capacity_that_carries_half_the_heat": 0.89}, "heat_carriers_along_the_worst_direction": {"median_speed_km_per_s": 0.98, "median_lifetime_ps": 9.7, "percent_of_heat_capacity_that_carries_half_the_heat": 0.63}, "frequency_below_which_heat_is_carried_cm-1": {"50%": 40, "90%": 159}, "percent_of_heat_by_frequency_cm-1": {"0 to 25": 25, "25 to 50": 36, "50 to 75": 13, "75 to 100": 9, "100 to 125": 4, "125 to 150": 3, "150 to 175": 3, "175 to 200": 3, "200 to 225": 1, "over 225": 4}, "percent_of_heat_by_branch": {"1": 17, "2": 27, "3": 23, "4": 5, "5": 6, "6": 5, "7 to 36": 18}, "modes_that_carry_the_most_heat": [{"branch": 3, "at": "q = (0, 0, 1/7)", "equivalent_wavevectors": 2, "frequency_cm-1": 21, "speed_km_per_s": 3.5, "lifetime_ps": 55, "percent_of_heat": 2.7}, {"branch": 3, "at": "q = (1/5, 0, 0)", "equivalent_wavevectors": 2, "frequency_cm-1": 30, "speed_km_per_s": 4.2, "lifetime_ps": 24, "percent_of_heat": 2.6}, {"branch": 2, "at": "q = (1/5, 0, 0)", "equivalent_wavevectors": 2, "frequency_cm-1": 21, "speed_km_per_s": 2.8, "lifetime_ps": 45, "percent_of_heat": 2.1}, {"branch": 2, "at": "q = (0, 1/9, 1/7)", "equivalent_wavevectors": 4, "frequency_cm-1": 20, "speed_km_per_s": 2.7, "lifetime_ps": 32, "percent_of_heat": 1.9}, {"branch": 3, "at": "q = (0, 1/9, 1/7)", "equivalent_wavevectors": 4, "frequency_cm-1": 26, "speed_km_per_s": 2.9, "lifetime_ps": 27, "percent_of_heat": 1.8}, {"branch": 3, "at": "q = (1/5, 1/9, 0)", "equivalent_wavevectors": 4, "frequency_cm-1": 33, "speed_km_per_s": 3.3, "lifetime_ps": 18, "percent_of_heat": 1.7}, {"branch": 2, "at": "q = (0, 0, 1/7)", "equivalent_wavevectors": 2, "frequency_cm-1": 15, "speed_km_per_s": 2.5, "lifetime_ps": 64, "percent_of_heat": 1.6}, {"branch": 2, "at": "q = (1/5, 0, −1/7)", "equivalent_wavevectors": 2, "frequency_cm-1": 19, "speed_km_per_s": 2.0, "lifetime_ps": 84, "percent_of_heat": 1.6}], "heat_capacity_weighted_anharmonic_linewidth_percent_of_frequency": 3.7, "that_linewidth_without_four_phonon_scattering_percent": 2.2, "cubic_forces_at_classical_thermal_displacements_percent_of_harmonic": 17, "four_phonon_percent_of_heat_carrying_phonons_scattering": 25, "tunnelling_percent_of_conductivity": 9}, "ground_state": {"method": "r²SCAN", "program": "dft", "energy_above_hull_meV_per_atom": 19, "magnetic_order": "ferromagnetic"}, "notes_on_the_results": {"notes": ["The direction of the lowest principal value lies along b.", "The conductivity would be 38% higher without four-phonon scattering, and 1% lower in the relaxation-time approximation.", "Our own correction for the longest sound waves, which phono3py's mesh samples poorly, gives 11% of the conductivity.", "The grains' walls are taken to scatter every phonon. The conductivity in grains includes 0.27 W/(m K) of tunnelling, which was calculated again with the walls' scattering added to the modes' widths. The values by axis within one grain include tunnelling.", "Tunnelling isn't calculated again for the mean values without four-phonon scattering and with one isotope of each element, but is held at 0.27 W/(m K).", "By the fitted force constants, the lowest optical mode at Γ is 66 cm⁻¹, moving the atoms mostly along b, with 89% of its kinetic energy on Ag; and the lowest mode of the waves that double the cell, at the zone-boundary point q = (1, 0, 0), is 22 cm⁻¹, with 70% of its kinetic energy on Ag and 29% on O (19% on O2). Under 40 cm⁻¹ the fit can be off by tens of cm⁻¹, and can hide a weak instability. A mode can be low because its atoms are heavy, so these shares needn't show which atom is held most loosely.", "A separate calculation of its harmonic spectrum, by frozen waves, found no imaginary mode at its own wavevectors.", "The remaining notes are on the crystal's structure and ground state.", "The crystal's relaxation moved far from the starting structure.", "Without a U, the gap in r²SCAN of a compound with moments on an open d shell can be several times too narrow."]}, "run_times": {"this_property": ["Drawing of randomly displaced supercells: 1 s on 4 vCPUs (Intel Xeon).", "r²SCAN single point, 122 runs (spin-polarised): from 10 s (48 atoms, 2×2×2 k-mesh) to 48 s (60 atoms, 18 k-points) on 16 vCPUs, summing to 42 min.", "PBEsol+U single point, 4 runs (12 atoms, spin-polarised): from 7 s (30 k-points, light settings) to 10 s (50 k-points) on 4 vCPUs (AMD EPYC), summing to 33 s.", "PBEsol+U single point, 2 runs (12 atoms, spin-polarised): 12 s (243 k-points) and 13 s (240 k-points) on 16 vCPUs (AMD EPYC).", "PBEsol+U search for the lowest filling of the orbitals, 2 runs (12 atoms, spin-polarised, light settings): 5 s (16 k-points) and 31 s (18 k-points) on 4 vCPUs (AMD EPYC).", "PBEsol+U relaxation (12 atoms, 108 k-points, spin-polarised, 7 steps): 18 s on 16 vCPUs (AMD EPYC).", "PBEsol+U single point with band energies, 3 runs (12 atoms, 243 k-points, spin-polarised): from 13 s (bands at 26 k-points) to 21 s (bands at 221 k-points) on 16 vCPUs, summing to 50 s.", "PBEsol+U DFPT permittivity and Born charges with their ground state (12 atoms, 128 k-points, further k-points of its own for the field's response, spin-polarised): 38 s on 16 vCPUs (AMD EPYC).", "phono3py and FourPhonon, phonon Boltzmann transport with three-phonon scattering and randomly sampled four-phonon processes, after a fit of force constants to given forces (12 atoms, 630 three-phonon q-points): 5.4 min on 16 vCPUs (AMD EPYC).", "Together these used 13 vCPU-hours."]}}